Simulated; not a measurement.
{"formula": "MnPtGe", "space_group": "Pnma", "property": "altermagnetism and spin splitting", "method": {"name": "r²SCAN", "program": "dft", "known_error": "Its classing of a given order agreed with a second analysis for all 137 antiferromagnets in our tests, so it is as sure as the calculated order and structure."}, "notes": ["These values belong to the calculated collinear order, which may well not be the real one, and another order would have others.", "The values leave out spin–orbit coupling.", "The remaining notes are on the crystal's structure and ground state.", "r²SCAN can give a metal moments that are too large, or that the real one lacks, and can choose the wrong order.", "r²SCAN's large moments on Mn made several metals' volumes over 5% too large in our tests."], "caution": "The crystal's structure or ground state is in some doubt; see the notes after the results.", "structure": {"cell": {"a": 6.355, "b": 3.871, "c": 7.89}, "sites": [["Mn", "4c", -0.0314, 0.25, 0.1655], ["Pt", "4c", 0.224, 0.25, 0.637], ["Ge", "4c", 0.3307, 0.25, 0.9385]], "relaxed_in": "r²SCAN", "starting_structure": "a calculated one from the Alexandria database"}, "values": {"is_altermagnet": false, "largest_spin_moment_within_a_sphere_μB": 4.15, "best_other_order_less_best_altermagnet_meV_per_magnetic_atom": -75}, "ground_state": {"method": "r²SCAN", "program": "dft", "energy_above_hull_meV_per_atom": 21, "magnetic_order": "antiferromagnetic"}, "notes_on_the_results": {"notes": ["In the calculated order, spins are opposed in half of the Mn–Mn pairs at 3.28 Å and in none at 3.45 Å. The real crystal's pattern can be another.", "It isn't an altermagnet, since a translation takes one spin's atoms to the other's, which makes the two spins' bands the same at every k-point. Of the orders that were searched, the best altermagnet lies 75 meV per Mn higher. That compares the best order of each sort on the structure and k-points of the search's rougher runs, and so leaves out what each gains by relaxing.", "The remaining notes are on the crystal's structure and ground state.", "The crystal's relaxation moved far from the starting structure.", "In its magnetic order, a distortion shifts atoms by up to 0.02 Å, which is averaged out in the structure that is given."]}}